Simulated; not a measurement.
{"formula": "CaAuZnSi2", "space_group": "I-4m2", "property": "optical response and colour of a metal", "method": {"name": "r²SCAN", "program": "dft", "known_error": "In our tests on 21 metals, its reflectance near 633 nm missed the measured one by 4 percentage points in the median, but by 19 to 28 in copper, TiN and AuAl₂, and in an earlier test by 38 in VN."}, "notes": ["The spectrum is that of independent particles, without local fields or spin–orbit coupling. The free electrons' damping isn't calculated, but taken as 0.1 eV. The transitions between bands are smeared by 0.1 eV, and their lifetimes, which would smooth peaks and dips, are left out.", "A reflectance is a flat surface's at normal incidence, and the colour is that of its mirror reflection in daylight. They and ε are means over polarisations. The film is free-standing and has that mean ε, and the sunlight is AM1.5G. The sphere is far smaller than the wavelength, and a value for a range is a mean over photon energy. The dip is the lowest clear local minimum from 390 to 750 nm, and its place is only rough.", "r²SCAN puts the filled d bands of Au too high, so any transitions from them begin too low, in a true metal by some tenths of an eV.", "The lowest plasmon is taken as the first energy at which ε₁ rises through zero with an ε₂ under 2, or under 5 if that zero is sharp. The strongest peak of energy loss can lie far higher. Over 8 eV ε₁ often grazes zero, so the plasmon can be many eV wide, and another zero could have counted. Its energy hasn't been tested against measurement."], "structure": {"cell": {"a": 4.19, "c": 10.347}, "sites": [["Ca", "2a", 0, 0, 0], ["Au", "2c", 0, 0.5, 0.25], ["Zn", "2d", 0, 0.5, 0.75], ["Si", "4e", 0, 0, 0.3879]], "relaxed_in": "r²SCAN", "starting_structure": "a calculated one from the Open Quantum Materials Database"}, "values": {"unscreened_plasma_energy_of_free_electrons_eV": 5.06, "least_unscreened_plasma_energy_over_polarisations_eV": 4.51, "polarisation_of_plasmon_and_onset": "across c", "lowest_plasmon_eV": 14.89, "interband_onset_eV": null, "reflectance_percent": {"450 nm": 48, "550 nm": 43, "633 nm": 43, "650 nm": 43}, "permittivity_at_633_nm": {"ε1": 3.7, "ε2": 16}, "dip_in_reflectance": {"wavelength_nm": 620, "reflectance_percent": 43}, "interband_ε2": {"0.5 eV": 14, "0.75 eV": 9.6, "1 eV": 11, "1.25 eV": 10, "1.5 eV": 17, "2 eV": 15, "3 eV": 23, "5 eV": 6.6}, "colour_CIELAB": {"L*": 72, "a*": 2, "b*": -6, "C*": 6}, "sunlight_absorbed_by_an_opaque_piece_percent": 48, "daylight_through_a_10_nm_film_percent": 30, "width_of_hyperbolic_range_eV": 0.0, "absorption_of_a_small_sphere_in_water_um2_per_um3": {"400 to 700 nm": 11, "700 to 1350 nm": 8.2}, "mean_interband_ε2_from_800_to_2500_nm": 12}, "ground_state": {"method": "r²SCAN", "program": "dft", "energy_above_hull_meV_per_atom": 10, "magnetic_order": "none"}, "notes_on_the_results": {"notes": ["The free electrons' plasma energy is 5.06 eV (5.3 across c and 4.5 along c). The plasmon is given for light polarised across c, where the crystal conducts best. That polarisation's ε₁ first rises through zero at 1.46 eV, but with an ε₂ of 10 that is too damped to count as a plasmon. The lowest zero that is sharp, or has little loss, is the plasmon at 14.89 eV.", "Up to 8 eV, the mean ε₂ of the transitions between bands has local peaks of 14 at 0.5 eV, 20 at 1.6 eV and 23 at 3.0 eV. For light polarised across c, the ε₂ of the transitions between bands is already over 1 at 0.3 eV, the lowest energy that is looked at, so no onset is given. A clear window, in which it stays under 1 just above the plasmon, is looked for only where the plasmon lies under 5 eV.", "At 633 nm, by axis, ε is 5.3 + 9.1i across c and 0.44 + 30i along c. Depending on the polarisation, it reflects 34% across c and 60% along c, a contrast of 25 points by the unrounded values.", "The absorption of a small sphere of it in water has no strong, clear peak between 0.5 and 5 eV, but rises to 81 μm² per μm³ by 5 eV. The sphere's plasmon needs ε₁ near −3.5 and a small ε₂.", "From 2.01 eV to 3.27 eV, ε₁ is negative for one polarisation and positive for another, and that is the widest of several such stretches. But to count as hyperbolic it has to be larger in size than ε₂ in both, and no such range is 0.05 eV wide. Within that stretch it comes nearest at 2.64 eV, where ε is 13 + 13i across c and −2.3 + 18i along c."]}, "run_times": {"this_property": ["r²SCAN single point with independent-particle optics (5 atoms, 864 k-points, 58 bands, k·p interpolation between the k-points): 56 s on 4 vCPUs (AMD EPYC)."]}}